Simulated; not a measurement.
{"formula": "Rb2GeBr6", "space_group": "Fm-3m", "property": "band gap", "method": {"name": "HSE06, without phonons or spin–orbit coupling, but for the values that name the coupling", "program": "dft", "known_error": "In our tests on 31 oxides and halides of Zn, Cd, Ga, In, Ge, Sn or Sb, HSE06's gap was nearly always narrower than the measured one, by 0.55 eV on average."}, "structure": {"cell": {"a": 10.384}, "sites": [["Rb", "8c", 0.25, 0.25, 0.25], ["Ge", "4a", 0, 0, 0], ["Br", "24e", 0.2398, 0, 0]], "relaxed_in": "r²SCAN+rVV10", "starting_structure": "a calculated one from the Alexandria database"}, "values": {"band_gap_eV": 1.6, "gap_type": "direct", "valence_top_at": "Γ", "conduction_bottom_at": "Γ", "least_direct_gap_eV": 1.6, "band_gap_with_spin_orbit_eV": 1.53}, "ground_state": {"method": "r²SCAN+rVV10", "program": "dft", "energy_above_hull_meV_per_atom": 0, "band_gap_eV": 0.88, "magnetic_order": "none"}, "notes_on_the_results": {"notes": ["The gap with spin–orbit coupling is HSE06's, less the 0.07 eV that the coupling takes from the gap in r²SCAN on this structure."]}, "run_times": {"this_property": ["HSE06 single point (9 atoms, 4×4×4 k-mesh): 11 s on 16 vCPUs (AMD EPYC).", "r²SCAN single point, 2 runs (9 atoms): 4 s (3×3×3 k-mesh) and 6 s (5×5×5 k-mesh) on 4 vCPUs (AMD EPYC).", "r²SCAN single point with band energies, 2 runs (9 atoms, 5×5×5 k-mesh): 5 s (bands at 2 k-points) and 8 s (bands at 32 k-points) on 4 vCPUs (AMD EPYC).", "r²SCAN+SOC single point with band energies (9 atoms, 4×4×4 k-mesh, with a search for the band edges over many further k-points): 6 s on 16 vCPUs (AMD EPYC).", "Together these used 6.1 vCPU-minutes.", "Of these, the runs added for a study of the band edges with spin–orbit coupling (methods run: r²SCAN, r²SCAN+SOC) used 3.1 vCPU-minutes.", "A calculation may also rest on runs that weren't added for it."]}}